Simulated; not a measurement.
{"formula": "Tl4AtCl3", "space_group": "Cmmm", "property": "band gap", "method": {"name": "HSE06, without phonons or spin–orbit coupling, but for the values that name the coupling", "program": "dft", "known_error": "In our tests on ten halides of Tl or Pb, HSE06 without spin–orbit coupling missed the measured gap by 0.3 eV on average, either way."}, "notes": ["The change that spin–orbit coupling makes to the gap is from HSE06 made self-consistent with it.", "In our tests on five halides of Tl or Pb, HSE06's gap with the coupling was 0.4 to 1.0 eV narrower than the measured one.", "The remaining notes are on the crystal's structure and ground state.", "Nearly all the compounds of At from which the hull is built are copies of like elements' compounds, so a missing competing phase is likelier than usual.", "Spin–orbit coupling, left out unless a result names it, is strong in At. In our r²SCAN tests it raised four astatides' formation energies by 0.2 eV per At atom, lowered KAtF₄'s by as much, and narrowed the astatides' gaps by up to 0.9 eV."], "structure": {"cell": {"a": 9.128, "b": 13.111, "c": 4.695}, "sites": [["Tl", "4g", 0.2251, 0, 0], ["Tl", "4j", 0, 0.2385, 0.5], ["At", "2c", 0.5, 0, 0.5], ["Cl", "2d", 0, 0, 0.5], ["Cl", "4e", 0.25, 0.25, 0]], "relaxed_in": "r²SCAN+rVV10", "starting_structure": "a guess, made by putting other elements into another crystal's structure, with its cell estimated from like compounds, by learned potentials and a fit to DFT's volumes"}, "values": {"band_gap_eV": 2.4, "gap_type": "direct", "valence_top_at": "Γ", "conduction_bottom_at": "Γ", "least_direct_gap_eV": 2.4, "band_gap_with_spin_orbit_eV": 1.83, "least_direct_gap_with_spin_orbit_eV": 1.83}, "ground_state": {"method": "r²SCAN+rVV10", "program": "dft", "energy_above_hull_meV_per_atom": 56, "band_gap_eV": 1.97, "band_gap_with_spin_orbit_eV": 1.46, "magnetic_order": "none"}, "run_times": {"this_property": ["HSE06 single point with band energies (8 atoms, 45 k-points, bands at 3 k-points): 32 s on 16 vCPUs (Intel Xeon).", "HSE06 single point (8 atoms, 16 k-points): 14 s on 16 vCPUs (Intel Xeon).", "HSE06+SOC single point (8 atoms, 16 k-points): 2.3 min on 16 vCPUs (Intel Xeon).", "Together these used 49 vCPU-minutes."]}}